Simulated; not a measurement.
{"formula": "PbTe", "space_group": "Fm-3m", "property": "surface energy and band edges", "of": {"face": "(1 0 0)", "termination": "PbTe, with PbTe at 3.25 Å beneath it as cut"}, "method": {"name": "r²SCAN+rVV10 on a slab, with HSE06 for the band edges that are marked so", "program": "dft", "known_error": "In our tests on ten faces, ionisation energies were on average 0.4 eV off in HSE06 and 0.8 in r²SCAN, and up to 1.1 and 1.7 too low (MgO), and seven faces' affinities 0.3 and 0.4 eV off on average, and up to 0.9 and 1.2; the surface energy is untested."}, "notes": ["The cut breaks 9.5 Pb–Te (3.25 Å) bonds per nm², for the two new faces together.", "The slab is bare and stoichiometric. A learned potential (PET-OMat) chose its cut and starting positions, from which r²SCAN+rVV10 relaxed it, with its middle held. A reconstruction may have been missed.", "The remaining notes are on the crystal's structure and ground state.", "The ground state's two gaps alone don't show whether spin–orbit coupling has inverted the bands.", "Without spin–orbit coupling, the gap in r²SCAN+rVV10 of a compound of Pb, Bi or Po can be far wider than the real one, as it is in PbTe and Bi₂Te₃.", "With spin–orbit coupling a gap in r²SCAN+rVV10 is usually too narrow, unless the bands are inverted, so it needn't be nearer the real one than the gap without."], "caution": "Some of these results are doubtful; see the notes after them.", "values": {"surface_energy_J_per_m2": 0.35, "ionisation_energy_eV": 4.82, "electron_affinity_eV": 3.8, "ionisation_energy_hse06_eV": 4.89, "electron_affinity_hse06_eV": 3.74, "gap_at_face_eV": 1.02, "tensile_surface_stress_averaged_over_directions_N_per_m": 0.1, "outer_atoms_move_out_from_slab_middle_A": {"Te": -0.01, "Pb": -0.2}}, "measured": ["The measured electron affinity is 4.6 ± 0.3 eV, by photoemission (Spicer and Lapeyre, Physical Review, 1965).", "A measured value depends on the face, and on how clean and flat the surface was.", "Measured on TePb (Fm-3m): electron affinity 4.6 eV (photoemission).", "Measured on PbTe (cubic, Fm-3m): electron affinity 4.6 eV (298 K).", "Measured on PbTe (Fm-3m): electron affinity 4.6 eV.", "Measured on PbTe (Fm-3m): ionisation energy 5 eV (photoemission threshold).", "Measured on PbTe (Fm-3m): ionisation energy 5 eV (sum of gap and electron affinity)."], "structure": {"cell": {"a": 6.491}, "sites": [["Pb", "4a", 0, 0, 0], ["Te", "4b", 0.5, 0.5, 0.5]], "relaxed_in": "r²SCAN+rVV10", "starting_structure": "a calculated one from the Materials Project", "slab": {"atoms": 14, "thickness_A": 22.7, "surface_cell": {"a": 4.59, "b": 4.59, "gamma": 90.0}}}, "ground_state": {"method": "r²SCAN+rVV10", "program": "dft", "energy_above_hull_meV_per_atom": 0, "magnetic_order": "none"}, "notes_on_the_results": {"notes": ["The values leave out spin–orbit coupling, which takes the crystal's gap from 1.02 to 0.09 eV, and can move both band edges. If it inverts the bands, the real face may have states that cross the gap.", "The remaining notes are on the crystal's structure and ground state.", "The crystal's relaxation moved far from the starting structure.", "The crystal's relaxation began in space group Pnma with 8 atoms in the primitive cell, and ended within 0.03 Å of the higher symmetry of space group Fm-3m."]}, "run_times": {"this_property": ["The learned potential PET-OMat, first guess at the structure, which DFT may not use (2 atoms): 11 s on 4 vCPUs (AMD EPYC).", "The learned potential PET-OMat, screening and relaxations of candidate slabs, 3 runs (at most 128 atoms): from 19 s (1 face) to 57 s (8 faces) on 16 vCPUs, summing to 1.9 min.", "r²SCAN+rVV10 relaxation in a fixed cell, 2 runs (16 k-points, cell with vacuum, 4 steps): 13 s (10 atoms) and 19 s (14 atoms) on 4 vCPUs (AMD EPYC).", "r²SCAN+rVV10 relaxation in a fixed cell, 8 runs (cell with vacuum): from 16 s (16 atoms, 12 k-points, 5 steps) to 64 s (60 atoms, 6 k-points, 4 steps) on 16 vCPUs, summing to 4.0 min.", "r²SCAN+rVV10 single point, 12 runs: from 5 s (2 atoms, 200 k-points) to 24 s (22 atoms, 4 k-points, cell with vacuum) on 4 vCPUs (AMD EPYC), summing to 2.8 min.", "r²SCAN+rVV10 single point, 7 runs (cell with vacuum): from 12 s (24 atoms, 15 k-points) to 56 s (60 atoms, 8 k-points) on 16 vCPUs (AMD EPYC), summing to 2.7 min.", "r²SCAN+rVV10 single point with band energies, 5 runs (cell with vacuum): from 10 s (14 atoms, 25 k-points, bands at 17 k-points) to 1.7 min (60 atoms, 8 k-points, bands at 14 k-points) on 16 vCPUs (AMD EPYC), summing to 3.4 min.", "r²SCAN+rVV10 single point with band energies, 2 runs (2 atoms, bands at 1 k-point): 4 s (5×5×5 k-mesh) and 5 s (6×6×6 k-mesh) on 4 vCPUs (AMD EPYC).", "HSE06 single point with band energies (2 atoms, 6×6×6 k-mesh, bands at 1 k-point): 5 s on 16 vCPUs (Intel Xeon).", "HSE06 single point, 4 runs (cell with vacuum): from 30 s (10 atoms, 9 k-points) to 6.3 min (22 atoms, 4 k-points) on 16 vCPUs (AMD EPYC), summing to 13 min.", "HSE06 single point (44 atoms, 2 k-points, cell with vacuum): 9.6 min on 32 vCPUs (AMD EPYC).", "Together these used 12 vCPU-hours.", "These runs were for 5 cuts of its faces together."]}}